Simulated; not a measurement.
{"formula": "YRh4Al3", "space_group": "R-3m", "property": "plasma frequency and Fermi velocity", "method": {"name": "r²SCAN", "program": "The DFT code and BoltzTraP2 26.3.1", "known_error": "In our tests on 28 metals, its plasma frequencies missed the measured ones by 13% in the median and were mostly too high, most of all in the magnets Fe and FeSn, at 1.7 and 2.6 times the measured."}, "notes": ["BoltzTraP2 interpolated the bands from 208 irreducible k-points. The sums over the Fermi surface are at 300 K, without spin–orbit coupling. The plasma frequency is Drude's, unscreened. All electrons are taken to have one mean free path λ, which isn't calculated. Correlations that make electrons heavier are left out."], "structure": {"cell": {"a": 4.323, "c": 22.201}, "sites": [["Y", "3a", 0, 0, 0], ["Rh", "6c", 0, 0, 0.1296], ["Rh", "6c", 0, 0, 0.3878], ["Al", "3b", 0, 0, 0.5], ["Al", "6c", 0, 0, 0.2436]], "relaxed_in": "r²SCAN", "starting_structure": "a calculated one from the Alexandria database"}, "values": {"plasma_frequency_eV": 3.92, "rms_fermi_velocity_1e5_m_per_s": 5.94, "resistivity_times_mean_free_path_1e-16_ohm_m2": 21.3, "lowest_plasma_frequency_eV": 2.68, "highest_plasma_frequency_eV": 4.41, "resistivity_times_mean_free_path_along_best_axis_1e-16_ohm_m2": 16.9, "resistivity_times_mean_free_path_along_worst_axis_1e-16_ohm_m2": 44.0}, "ground_state": {"method": "r²SCAN", "program": "dft", "energy_above_hull_meV_per_atom": 69, "magnetic_order": "none"}, "notes_on_the_results": {"notes": ["The plasma frequency is 4.41 eV in the ab plane and 2.68 along c, with a root mean square of 3.92. On their own k-mesh, these sums have 0.25 states per eV and atom at the Fermi level.", "The resistivity times λ is 16.9 × 10⁻¹⁶ Ω m² in the ab plane and 44.0 along c, with a harmonic mean of 21.3."]}, "run_times": {"this_property": ["r²SCAN single point with band energies (8 atoms, 400 k-points, bands at 88 k-points): 14 s on 4 vCPUs (Intel Xeon).", "r²SCAN single point with band energies, 2 runs (8 atoms, 400 k-points): 8 s (bands at 208 k-points) and 17 s (bands at 320 k-points) on 16 vCPUs (AMD EPYC).", "BoltzTraP2, band interpolation and Boltzmann transport, 2 runs (8 atoms, 5 bands): 6 s (88 irreducible k-points) and 6 s (208 irreducible k-points) on 4 vCPUs (AMD EPYC).", "Together these used 8.4 vCPU-minutes."]}}